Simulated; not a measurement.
{"formula": "CaYCuSeS2", "space_group": "Cmcm", "property": "dielectric response", "method": {"name": "r²SCAN perturbation theory, at 0 K", "program": "dft", "known_error": "In our tests against measurements, in r²SCAN, electronic permittivities over 5, in transition metals' compounds, were typically 16% too high (12 crystals), and static ones under 20 in those compounds were 13% off (10, mostly measured at room temperature)."}, "notes": ["In our tests on crystals that have gaps under 1.5 eV and no Pb or Bi, the electronic permittivity was up to 40% off.", "Our six compounds of Cu had electronic permittivities 15 to 38% too high.", "The indices and the reflectance, at normal incidence, hold well below the gap and above the vibrations, and the polarisability is by Clausius and Mossotti's relation. A single permittivity is a mean over directions, and the single index and the reflectance follow from the mean electronic permittivity. The principal indices are listed lowest first, and the birefringence is their spread.", "Tensors have x along a and y in the plane of a and b, and a Born tensor is that of the atom at its site's listed position, with a row for each direction of the field.", "The listed frequencies are harmonic, at Γ and transverse, with each degenerate set given once. Stability away from Γ wasn't calculated.", "The remaining notes are on the crystal's structure and ground state.", "r²SCAN puts Cu's and Ag's filled d levels too high, so such a compound's gap is typically 0.6 to 1.1 eV too narrow, and can close."], "caution": "Some of these results are doubtful; see the notes after them.", "values": {"static_permittivity": 15.1, "electronic_permittivity": 6.32, "ionic_permittivity": 8.78, "refractive_index": 2.51, "principal_refractive_indices": [2.398, 2.571, 2.572], "birefringence": 0.174, "reflectance_below_the_gap": 0.186, "electronic_polarisability_Å3_per_formula_unit": 20.1, "static_permittivity_tensor": [[15.1, 0, 0], [0, 12.3, 0], [0, 0, 17.9]], "electronic_permittivity_tensor": [[6.61, 0, 0], [0, 5.75, 0], [0, 0, 6.61]], "born_charges_e": [{"site": "Ca", "mean": 2.8, "tensor": [[2.83, 0, 0], [0, 3.37, 0], [0, 0, 2.19]]}, {"site": "Y", "mean": 3.72, "tensor": [[4.29, 0, 0], [0, 2.24, 0.11], [0, 0.48, 4.64]]}, {"site": "Cu", "mean": 0.3, "tensor": [[0.41, 0, 0], [0, 0.42, 0], [0, 0, 0.06]]}, {"site": "Se", "mean": -2.22, "tensor": [[-2.04, 0, 0], [0, -1.97, 0], [0, 0, -2.64]]}, {"site": "S", "mean": -2.3, "tensor": [[-2.74, 0, 0], [0, -2.03, 0.38], [0, 0.57, -2.12]]}], "infrared_active_frequencies_cm-1": [63, 89, 108, 117, 138, 148, 159, 162, 168, 180, 188, 213, 227, 266, 276, 295], "permittivity_that_each_adds": [0.42, 0.08, 0.51, 0.24, 0.01, 1.17, 0.0, 0.98, 0.53, 1.29, 0.33, 2.21, 0.67, 0.0, 0.21, 0.1], "other_optical_frequencies_cm-1": [67, 77, 79, 90, 129, 130, 155, 161, 168, 184, 203, 213, 223, 258, 279, 280, 282], "highest_polar_longitudinal_frequency_cm-1": 322}, "structure": {"cell": {"a": 3.881, "b": 12.866, "c": 10.539}, "sites": [["Ca", "4c", 0, 0.2316, 0.25], ["Y", "4a", 0, 0, 0], ["Cu", "4c", 0, 0.5242, 0.25], ["Se", "4c", 0, 0.9058, 0.25], ["S", "8f", 0, 0.3651, 0.5788]], "relaxed_in": "r²SCAN", "starting_structure": "a calculated one from the Open Quantum Materials Database"}, "ground_state": {"method": "r²SCAN", "program": "dft", "energy_above_hull_meV_per_atom": 11, "magnetic_order": "none"}, "notes_on_the_results": {"notes": ["The k-mesh may be coarse for the vibrations. It wasn't refined further, since a small error in their forces would change the static permittivity by under 4%.", "Of the 8.78 that the ions add to the mean permittivity, 2.21 comes from the vibration at 213 cm⁻¹ (kinetic energy 69% S and 22% Y), 1.29 from that at 180 cm⁻¹ (78% Ca and 13% S) and 1.17 from that at 148 cm⁻¹ (48% Ca, 27% Y, 15% S and 11% Se). The lowest vibration that adds 0.1 or more is at 63 cm⁻¹ (44% Y, 31% Ca and 15% S), and adds 0.42. The polar vibrations' mean frequency, weighted by what each adds and taken over inverse squares, is 148 cm⁻¹.", "The lowest optical vibration's kinetic energy is 44% Y, 31% Ca and 15% S, and the highest one's 76% S and 20% Y.", "The structure's symmetry forbids piezoelectricity."]}, "run_times": {"this_property": ["r²SCAN DFPT Γ-point phonons, permittivity and Born charges with their ground state (12 atoms, 81 k-points, further k-points of its own for the field's response): 55 s on 16 vCPUs (AMD EPYC)."]}}